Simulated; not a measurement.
{"material": "amorphous In₆₂Ge₁₈Sn₁₃Zn₇ oxide", "family": "amorphous oxide semiconductors", "design": {"base": "In", "second": "Sn", "second_percent": 13, "third": "Zn", "third_percent": 7, "fourth": "Ge", "fourth_percent": 18}, "nominal_atomic_percent": {"Ge": 6.87, "In": 23.66, "O": 61.83, "Sn": 4.96, "Zn": 2.67}, "method": "One cell of this glass, which learned potentials quenched from the melt and DFT then relaxed. One cell's values scatter about the glass's. Springs kept the hot anions from pairing. So fast a quench leaves more disorder than a real glass has, and the composition may really crystallise or unmix. VASP then calculated the cells in r²SCAN+rVV10 at one k-point, without spin. A cell counts as relaxed if no force is over 0.15 eV/Å. A learned potential proposes how the ions follow a strain or a field, and directions in which it slides are pinned. That can leave one cell's modulus a fifth too high. The moduli are Voigt's averages, an upper bound. Neighbours are counted within 1.32 times the cation's usual distance to its three nearest anions, and their means are over the cations. The mean bond length averages each kind of bond's median. The formation energy is from the elements' crystals and molecules, whose runs had their own cutoff and k-meshes, with no correction. The electrons' responses are plain r²SCAN's. ε∞ is from our DFT code, by perturbation theory on a 3×3×3 mesh, with the cells as VASP had relaxed them. The ions' part of κ is VASP's, with Born charges from a finite field at one k-point. The spectrum is VASP's, of independent electrons on a 3×3×3 mesh, with the empty bands raised by HSE06's shift. Tauc's line is fitted where α is 30,000 to 200,000 per cm, and no gap is given where it ends well below the cells' lowest transitions. The index is at 633 nm, from our DFT code's ε∞, with that spectrum's dispersion.", "check_against_measurements": {"summary": "Against measurements on dense films and bulk glasses of oxides and oxynitrides, this method's mean error, and its root-mean-square error in a change, were: density 1% low and 5% (45 cases); Young's modulus 18% low and 21% (29 cases); index 1% high and 3% (34 cases); dielectric constant κ 3% low and 37% (76 cases); Tauc gap 13% low and 23% (31 cases, and 1 with no value). Over amorphous materials of all sorts, they were 1% high and 2% for 50 bond lengths, and 1% high and 13% for 53 coordination numbers. No formation energy or thermal conductivity was compared. Those cases had ε∞ from VASP's finite field at one k-point, so the index and κ with our DFT code's ε∞ haven't been compared with measurements.", "properties": {"density": {"bar": "met", "least_change_taken_as_resolved": "12%"}, "Young's modulus": {"bar": "missed, with an error in a change of 21% (23% among films), against a bar of 11% and 64% for predicting no change", "least_change_taken_as_resolved": "26%"}, "refractive index": {"bar": "missed, with an error in a change of 4.1% among films, against a bar of 3.5% and 19% for predicting no change", "least_change_taken_as_resolved": "7%"}, "dielectric constant κ": {"bar": "missed, with an error in a change of 37% (45% among films), against a bar of 15% and 90% for predicting no change", "least_change_taken_as_resolved": "57%"}, "mean bond length": {"bar": "missed, with an error in a change of 2.7% among films, against a bar of 2% and 22% for predicting no change", "least_change_taken_as_resolved": "4%"}, "mean coordination number": {"bar": "missed, with an error in a change of 13% (15% among films), against a bar of 10% and 69% for predicting no change", "least_change_taken_as_resolved": "17%"}}}, "atoms_in_the_cell": {"Ge": 7, "In": 24, "O": 62, "Sn": 5, "Zn": 2}, "density_g_per_cm3": 6.363, "youngs_modulus_gpa": 102.211, "mean_coordination": 5.395, "mean_bond_length_angstrom": 2.084, "formation_energy_ev_per_atom": -1.779, "static_dielectric_constant": 13.831, "refractive_index": 2.094, "bulk_modulus_gpa": 111.305, "shear_modulus_gpa": 37.941, "electronic_dielectric_constant": 4.169, "hse06_gap_between_levels_at_gamma_ev": 2.483, "failures": [], "structure_from_the_learned_potential": {"cubic_cell_side_angstrom": 10.933, "positions_angstrom": {"Ge": [[1.353, 10.641, 4.01], [7.178, 9.933, 3.041], [4.743, 3.969, 9.269], [6.566, 6.358, 8.338], [5.026, 10.746, 7.912], [1.463, 5.646, 9.814], [9.761, 5.153, 4.366]], "In": [[4.261, 1.371, 3.58], [9.928, 8.433, 4.797], [6.902, 7.268, 5.054], [2.847, 3.486, 0.965], [1.794, 6.987, 3.702], [6.362, 1.693, 0.979], [9.767, 2.592, 6.427], [2.821, 2.169, 6.685], [3.522, 0.736, 10.397], [7.219, 6.205, 1.281], [1.799, 9.118, 1.312], [0.784, 5.791, 6.959], [8.999, 7.999, 9.092], [6.062, 2.732, 6.542], [6.519, 9.179, 10.641], [4.025, 6.539, 0.168], [0.228, 10.672, 7.069], [1.305, 3.14, 4.042], [8.379, 2.113, 3.679], [1.278, 8.696, 9.157], [10.675, 1.208, 1.105], [3.904, 5.346, 6.205], [3.128, 8.511, 6.145], [0.393, 2.61, 9.322]], "O": [[2.991, 7.545, 1.967], [8.196, 7.831, 0.209], [9.23, 2.797, 8.428], [8.195, 5.778, 8.82], [6.003, 6.284, 6.671], [10.415, 9.032, 8.077], [2.11, 4.054, 5.764], [10.409, 0.83, 9.983], [4.305, 0.974, 1.548], [6.561, 0.672, 7.492], [0.638, 7.289, 5.47], [7.09, 4.368, 0.465], [0.685, 2.916, 2.007], [5.614, 7.64, 0.899], [8.748, 1.368, 1.818], [3.703, 0.964, 8.203], [2.019, 9.699, 7.438], [4.579, 1.532, 5.606], [5.241, 4.21, 5.136], [2.192, 1.169, 4.532], [7.328, 0.256, 4.247], [9.893, 3.673, 10.76], [4.894, 9.439, 6.782], [10.133, 4.699, 6.018], [4.352, 4.986, 1.52], [2.522, 9.344, 4.193], [6.036, 8.782, 3.773], [1.86, 2.024, 10.748], [8.848, 6.616, 4.435], [4.098, 3.677, 7.623], [0.292, 8.197, 2.837], [8.222, 9.965, 9.719], [1.024, 10.859, 2.278], [2.73, 6.685, 7.224], [9.029, 4.12, 3.133], [0.179, 6.679, 8.947], [7.858, 2.811, 5.574], [7.49, 1.912, 10.211], [6.643, 10.452, 1.466], [2.414, 7.164, 10.039], [10.437, 2.171, 4.532], [5.182, 10.434, 9.673], [6.167, 2.618, 2.887], [5.281, 5.76, 9.411], [3.31, 3.271, 3.096], [3.718, 6.877, 4.607], [8.156, 8.744, 5.882], [1.171, 5.222, 0.603], [9.184, 0.51, 7.08], [0.442, 5.223, 3.479], [6.44, 3.721, 8.451], [1.137, 4.384, 8.563], [4.715, 2.683, 10.524], [2.449, 9.915, 10.5], [6.269, 6.099, 3.22], [6.843, 8.023, 8.743], [9.373, 6.166, 1.636], [0.821, 1.77, 7.337], [10.879, 10.306, 5.001], [3.179, 4.696, 10.1], [8.726, 9.062, 2.924], [0.05, 8.776, 0.12]], "Sn": [[10.447, 4.502, 1.552], [5.176, 4.359, 3.193], [8.585, 0.783, 9.011], [9.749, 8.109, 1.465], [8.08, 3.87, 9.75]], "Zn": [[7.596, 10.561, 6.135], [4.721, 7.671, 2.899]]}}, "structure_relaxed_by_dft": {"cubic_cell_side_angstrom": 10.913, "positions_angstrom": {"Ge": [[1.35, 10.622, 4.001], [7.155, 9.926, 3.034], [4.727, 3.964, 9.259], [6.547, 6.355, 8.332], [5.025, 10.731, 7.899], [1.463, 5.632, 9.802], [9.734, 5.138, 4.36]], "In": [[4.261, 1.362, 3.587], [9.904, 8.415, 4.807], [6.874, 7.253, 5.047], [2.844, 3.449, 0.978], [1.792, 6.966, 3.691], [6.346, 1.696, 0.968], [9.751, 2.581, 6.406], [2.817, 2.172, 6.674], [3.511, 0.731, 10.377], [7.213, 6.189, 1.288], [1.794, 9.092, 1.297], [0.791, 5.775, 6.943], [8.998, 7.983, 9.081], [6.065, 2.733, 6.531], [6.511, 9.159, 10.625], [4.015, 6.523, 0.188], [0.23, 10.66, 7.061], [1.306, 3.132, 4.033], [8.362, 2.109, 3.661], [1.285, 8.672, 9.123], [10.657, 1.188, 1.08], [3.899, 5.343, 6.199], [3.135, 8.496, 6.131], [0.385, 2.606, 9.293]], "O": [[2.985, 7.524, 1.961], [8.18, 7.819, 0.213], [9.209, 2.801, 8.401], [8.179, 5.775, 8.816], [5.977, 6.273, 6.666], [10.403, 8.991, 8.022], [2.106, 4.065, 5.752], [10.385, 0.817, 9.937], [4.263, 0.988, 1.556], [6.57, 0.68, 7.5], [0.639, 7.267, 5.455], [7.071, 4.354, 0.464], [0.692, 2.896, 1.997], [5.608, 7.625, 0.911], [8.738, 1.347, 1.805], [3.699, 0.971, 8.19], [2.026, 9.69, 7.413], [4.583, 1.524, 5.608], [5.244, 4.204, 5.135], [2.192, 1.168, 4.537], [7.308, 0.271, 4.244], [9.878, 3.678, 10.736], [4.902, 9.426, 6.761], [10.11, 4.685, 6.015], [4.341, 4.965, 1.524], [2.529, 9.328, 4.183], [6.016, 8.776, 3.774], [1.849, 2.012, 10.714], [8.823, 6.605, 4.431], [4.08, 3.679, 7.612], [0.293, 8.186, 2.832], [8.221, 9.944, 9.711], [1.027, 10.837, 2.265], [2.725, 6.689, 7.224], [9.006, 4.109, 3.112], [0.163, 6.657, 8.943], [7.85, 2.833, 5.553], [7.477, 1.911, 10.19], [6.604, 10.445, 1.46], [2.416, 7.155, 10.026], [10.417, 2.165, 4.507], [5.174, 10.414, 9.664], [6.165, 2.608, 2.882], [5.261, 5.759, 9.41], [3.31, 3.266, 3.114], [3.721, 6.865, 4.601], [8.131, 8.717, 5.888], [1.171, 5.222, 0.616], [9.168, 0.51, 7.047], [0.441, 5.209, 3.468], [6.426, 3.726, 8.437], [1.142, 4.372, 8.541], [4.712, 2.665, 10.509], [2.439, 9.895, 10.467], [6.268, 6.088, 3.22], [6.824, 8.023, 8.733], [9.365, 6.16, 1.63], [0.82, 1.776, 7.313], [10.854, 10.285, 4.991], [3.166, 4.669, 10.094], [8.703, 9.051, 2.921], [0.037, 8.768, 0.105]], "Sn": [[10.437, 4.492, 1.552], [5.177, 4.349, 3.195], [8.551, 0.777, 8.974], [9.73, 8.103, 1.466], [8.068, 3.864, 9.729]], "Zn": [[7.575, 10.533, 6.123], [4.717, 7.666, 2.886]]}}, "run_times": ["r²SCAN response to a field in our DFT code, 4 runs (100 to 102 atoms): 29 to 34 s each on one H100."]}